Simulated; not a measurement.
{"formula": "MgMnCl6", "space_group": "C2", "property": "band gap and magnetic moments under pressure", "method": {"name": "r²SCAN+U+rVV10 (U = 1.7 eV on Mn), from cells of slightly less and more volume with the shape and atoms relaxed, at 0 K", "program": "dft", "known_error": "In our tests of r²SCAN on nine mostly stiff crystals without moments, the gap's dE/d ln V was on average 1.0 eV from the measured one and its dE/dP 7 meV per GPa, though a soft crystal's error per GPa can be many times that, and those tests say nothing of a magnet's slopes."}, "notes": ["Its molecules, chains or layers are only weakly bound to one another, so the modulus, and any slope per GPa, is rough.", "The remaining notes are on the crystal's structure and ground state.", "In our tests on five chlorides and bromides, the gap in r²SCAN with a U was up to 1.5 eV too narrow.", "r²SCAN+U+rVV10 can choose the wrong magnetic order, or give one to a crystal that really has none."], "caution": "Some of these results are doubtful; see the notes after them.", "structure": {"cell": {"a": 6.095, "b": 10.524, "c": 6.076, "beta": 109.06}, "sites": [["Mg", "2a", 0, 0, 0], ["Mn", "2a", 0, 0.3331, 0], ["Cl", "4c", 0.2207, 0.1777, 0.236], ["Cl", "4c", 0.2348, 0.4844, 0.234], ["Cl", "4c", 0.2319, 0.337, 0.7702]], "relaxed_in": "r²SCAN+U+rVV10 (U = 1.7 eV on Mn)", "starting_structure": "a guess, made by putting other elements into another crystal's structure, and relaxing or resizing it with learned potentials"}, "values": {"gap_slope_with_pressure_meV_per_GPa": -95.5, "gap_slope_with_log_volume_eV": 1.68, "least_direct_gap_slope_with_log_volume_eV": 0.75, "log_moment_slope_with_log_volume": 0.16, "hydrostatic_bulk_modulus_GPa": 17.6}, "ground_state": {"method": "r²SCAN+U+rVV10", "program": "dft", "energy_above_hull_meV_per_atom": 13, "band_gap_eV": 1.15, "magnetic_order": "ferromagnetic"}, "notes_on_the_results": {"notes": ["With 2% less and more volume (steps of 0.02 in ln V), and the shape and atoms relaxed, in the same magnetic order, the pressure changes by +0.38 and −0.32 GPa, which is a bulk modulus of 17.6 GPa. Each 1% of volume changes a by 0.20%, b by 0.21% and c by 0.52%, and the angles too.", "The r²SCAN+U+rVV10 gap changes by −35 meV when squeezed and by +33 meV when stretched, so dE/d ln V is 1.68 eV and dE/dP is −95.5 meV per GPa.", "The least direct gap changes by −16 meV when squeezed and by +14 meV when stretched, so its dE/d ln V is 0.75 eV and its dE/dP is −42.3 meV per GPa.", "The integral of the spin density's size, which is 0.53 μB per atom, changes by −0.33% when squeezed and by +0.31% when stretched, so d ln m/d ln V is 0.16. The net moment doesn't change.", "A slope of under 1 eV in the volume is within the method's error, so even its sign is unsure."]}, "run_times": {"this_property": ["r²SCAN+U+rVV10 relaxation in a fixed cell, 9 runs (8 atoms, 6×6×6 k-mesh, spin-polarised): from 15 s to 53 s (both of those: 1 step) on 16 vCPUs (Intel Xeon), summing to 5.2 min.", "r²SCAN+U+rVV10 single point with band energies, 3 runs (8 atoms, 6×6×6 k-mesh, spin-polarised): from 21 s (bands at 75 k-points) to 32 s (bands at 52 k-points) on 16 vCPUs (Intel Xeon), summing to 75 s.", "Together these used 1.7 vCPU-hours."]}}